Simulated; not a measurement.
{"formula": "AgMnO4", "space_group": "P2_1/c", "property": "Seebeck coefficient against doping and temperature", "of": {"carriers": "electrons"}, "method": {"name": "Boltzmann equation at a constant relaxation time, on HSE06's bands with spin–orbit coupling, as our own script fitted them to its levels and r²SCAN's", "program": "The DFT code and BoltzTraP2 26.3.1", "known_error": "In our tests on 16 doped crystals with gaps under 1 eV in r²SCAN, it missed 66 measured coefficients by 20 μV/K in the median, and nine in ten by under 70. Our checks add no k-points between the lines that a note describes, so a value can occasionally be off by several times what they show, above all where many bands cross near an edge, as in a supercell."}, "notes": ["Each mass is that of one parabolic band with as many electrons and the same conductivity or Seebeck coefficient. Those are of the electrons alone, and count the undoped crystal's own among them.", "The values without an axis are for grains of all orientations side by side. In so low a symmetry the axes are the conductivity's principal ones, which are found anew at each doping and temperature.", "While one sign of carrier conducts, the coefficient depends on how the relaxation time changes with energy, and not on its length. The second set of values has scattering in proportion to the density of states, which in doped crystals missed measurements by more, nearly always falling short, and sometimes had the wrong sign.", "Doping only moves the Fermi level in the static crystal's bands, which is crude at 10²¹ per cm³. Phonon drag and polarons are left out, and whether the crystal can be so doped or so heated isn't calculated.", "The remaining notes are on the crystal's structure and ground state.", "r²SCAN puts Cu's and Ag's filled d levels too high, so such a compound's gap is typically 0.8 to 1.5 eV too narrow, and can close."], "caution": "Some of these results are doubtful; see the notes after them.", "structure": {"cell": {"a": 5.568, "b": 8.269, "c": 8.687, "beta": 126.11}, "sites": [["Ag", "4e", 0.0986, 0.0395, 0.343], ["Mn", "4e", 0.3915, 0.6884, 0.6532], ["O", "4e", 0.1973, 0.646, 0.0892], ["O", "4e", 0.23, 0.5612, 0.4826], ["O", "4e", 0.2818, 0.2264, 0.788], ["O", "4e", 0.4212, 0.6152, 0.8369]], "relaxed_in": "r²SCAN", "starting_structure": "a measured one from the Crystallography Open Database"}, "values": {"net_doping_per_cm3": [1e+18, 1e+19, 1e+20, 1e+21], "seebeck_coefficient_microvolt_per_K": {"300 K": [-691, -493, -298, -117], "600 K": [-762, -564, -366, -171], "900 K": [-751, -600, -402, -205]}, "seebeck_coefficient_with_scattering_by_density_of_states_microvolt_per_K": {"300 K": [-620, -422, -234, -84], "600 K": [-716, -518, -321, -134], "900 K": [-684, -561, -364, -169]}, "seebeck_coefficient_by_axis_microvolt_per_K": {"best conducting": {"300 K": [-690, -492, -297, -119], "600 K": [-765, -566, -369, -174], "900 K": [-748, -601, -403, -206]}, "second": {"300 K": [-698, -500, -303, -115], "600 K": [-754, -556, -357, -158], "900 K": [-755, -588, -390, -191]}, "third": {"300 K": [-656, -458, -265, -104], "600 K": [-786, -587, -392, -218], "900 K": [-755, -655, -459, -269]}}, "conductivity_over_relaxation_time_1e18_per_ohm_m_s": {"300 K": [0.0098, 0.098, 0.97, 8.8], "600 K": [0.0078, 0.078, 0.77, 7.0], "900 K": [0.0062, 0.06, 0.59, 5.4]}, "conductivity_over_relaxation_time_by_axis_1e18_per_ohm_m_s": {"best conducting": {"300 K": [0.017, 0.17, 1.7, 15], "600 K": [0.014, 0.14, 1.3, 12], "900 K": [0.011, 0.11, 1.0, 9.7]}, "second": {"300 K": [0.011, 0.11, 1.1, 10], "600 K": [0.0084, 0.084, 0.83, 7.5], "900 K": [0.0064, 0.062, 0.61, 5.5]}, "third": {"300 K": [0.0018, 0.018, 0.17, 1.2], "600 K": [0.0013, 0.013, 0.13, 1.2], "900 K": [0.0013, 0.012, 0.12, 1.2]}}, "undoped_seebeck_coefficient_microvolt_per_K": {"600 K": 271, "900 K": 186}, "undoped_seebeck_coefficient_with_scattering_by_density_of_states_microvolt_per_K": {"600 K": 571, "900 K": 387}, "undoped_seebeck_coefficient_by_axis_microvolt_per_K": {"best conducting": {"600 K": 350, "900 K": 225}, "second": {"600 K": null, "900 K": null}, "third": {"600 K": 671, "900 K": 475}}, "undoped_conductivity_over_relaxation_time_1e18_per_ohm_m_s": {"600 K": 1.3e-05, "900 K": 0.002}, "undoped_conductivity_over_relaxation_time_by_axis_1e18_per_ohm_m_s": {"best conducting": {"600 K": 2.5e-05, "900 K": 0.0037}, "second": {"600 K": 1.1e-05, "900 K": 0.0016}, "third": {"600 K": 3.4e-06, "900 K": 0.00064}}, "undoped_carriers_of_each_sign_per_cm3": {"600 K": 670000000000000.0, "900 K": 1.3e+17}, "fermi_level_above_the_conduction_band_bottom_eV": {"300 K": [-0.14, -0.08, -0.02, 0.07], "600 K": [-0.34, -0.22, -0.1, 0.04], "900 K": [-0.56, -0.39, -0.21, -0.02]}, "conductivity_mass_in_electron_masses": {"300 K": [2.9, 2.9, 2.9, 3.2], "600 K": [3.6, 3.6, 3.7, 4.0], "900 K": [4.7, 4.7, 4.8, 5.2]}, "seebeck_mass_in_electron_masses": {"300 K": [4.6, 4.6, 4.6, 4.4], "600 K": [4.0, 4.0, 4.0, 3.7], "900 K": [3.6, 3.6, 3.5, 3.4]}, "highest_power_factor_over_relaxation_time_1e10_W_per_m_K2_s": {"300 K": 13, "600 K": 21, "900 K": 23}, "doping_at_that_power_factor_per_cm3": {"300 K": 5e+20, "600 K": 9e+20, "900 K": 1e+21}, "seebeck_coefficient_at_that_power_factor_microvolt_per_K": {"300 K": -162, "600 K": -184, "900 K": -205}, "gap_of_these_bands_eV": 1.41}, "ground_state": {"method": "r²SCAN", "program": "dft", "energy_above_hull_meV_per_atom": 75, "magnetic_order": "none"}, "notes_on_the_results": {"notes": ["The bands are r²SCAN's, corrected by a fit to HSE06's own levels at 37 k-points. Near the edges the fit misses a point that is left out of it by about 4 meV, on average.", "The bands have a gap of 1.41 eV, against a gap of 0.72 eV in r²SCAN with spin–orbit coupling.", "Within 0.3 eV of their bottom, the conduction bands have minima at the zone-boundary point k = (0.5, 0, 0) (one valley), at a point near k = (0.49, 0, −0.22) (2 valleys, 0.03 eV higher), at the zone-boundary point k = (0.5, 0.5, 0) (one valley, shared by 2 bands, 0.24 eV higher) and at the zone-boundary point k = (0.5, 0.5, −0.5) (one valley, 0.26 eV higher). Here k is in the reciprocal axes of the conventional cell. Valleys with a barrier of under 15 meV between them count as one. Where two bands cross, the interpolation can make the crossing look like a valley.", "The sums count the calculated bands' states within 1.2 eV of the band edges, with BoltzTraP2's limit on the Fermi function's argument (fd._FD_XMAX) set to 60. For the second set, our script finds the mean squared velocity at each energy in bins of 0.005 meV, on up to eight randomly shifted k-meshes.", "BoltzTraP2 interpolated the bands from 422 k-points that symmetry leaves distinct, and misses further points near the edges by about 1 meV. The crystal's lattice planes lie up to 8.3 Å apart, so each k-point near a band edge was put on a line of 12 across the zone, at right angles to those planes. As a check, the sums were repeated with lines of half as many, and with a Fourier series that is smoother from one line to the next, each time with other random shifts. That changes the given tables of Seebeck coefficients and conductivities by 2% or less, with a coefficient's size taken as at least 86 μV/K and at most 500. Any that it changes by over 5%, or doesn't give, is null, as is an axis's coefficient wherever its conductivity is. So is any mass or power factor that rests on one, or itself changes by over 10%, or whose best doping isn't settled.", "The undoped crystal's own electrons and holes change the coefficient by 10 μV/K or more up to 10¹⁸ per cm³ at 900 K, and the second set's often at heavier doping and lower temperature too. Those values hang on the gap, and on giving electrons and holes the same relaxation time.", "The undoped values hang on the gap, and the coefficient above all on the assumption that electrons and holes have the same relaxation time. At 600 K they hold only for a perfect crystal, since a real one's defects can outnumber so few carriers. At 300 K so few carriers cross the gap that they aren't given.", "The highest power factor is sought among the dopings of 10¹⁷ to 10²¹ per cm³ that give the coefficient the carriers' own sign, and leave the Fermi level within 0.5 eV of the gap. At 900 K it is still rising at one of those limits."]}, "run_times": {"this_property": ["r²SCAN+SOC single point with band energies, 6 runs (24 atoms, 60 k-points): from 24 s (bands at 7 k-points) to 51 s (bands at 49 k-points) on 16 vCPUs (AMD EPYC), summing to 3.9 min.", "Gaussian-process model of a hybrid's correction to the bands, 3 runs: 2 s each on 4 vCPUs (AMD EPYC), summing to 6 s.", "HSE06+SOC single point with band energies, 4 runs (24 atoms, 12 k-points, light settings): from 77 s (bands at 6 k-points) to 93 s (bands at 9 k-points) on 32 vCPUs (AMD EPYC), summing to 5.6 min.", "r²SCAN+SOC single point with band energies, 5 runs (24 atoms, 60 k-points): from 62 s (bands at 56 k-points) to 2.5 min (bands at 57 k-points) on 16 vCPUs (Intel Xeon), summing to 9.1 min.", "BoltzTraP2, band interpolation and Boltzmann transport, 3 runs (24 atoms, 16 bands): from 19 s to 25 s (both of those: 422 irreducible k-points) on 4 vCPUs (Intel Xeon), summing to 66 s.", "BoltzTraP2, band interpolation and search for valleys (24 atoms, 16 bands, 145 irreducible k-points): 3 s on 4 vCPUs (Intel Xeon).", "Together these used 6.5 vCPU-hours."]}}